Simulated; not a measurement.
{"formula": "Y2NiAl3", "space_group": "P6_3/mmc", "property": "optical response and colour of a metal", "method": {"name": "r²SCAN", "program": "dft", "known_error": "In our tests on 21 metals, its reflectance near 633 nm missed the measured one by 4 percentage points in the median, but by 19 to 28 in copper, TiN and AuAl₂, and in an earlier test by 38 in VN."}, "notes": ["The spectrum is that of independent particles, without local fields or spin–orbit coupling. The free electrons' damping isn't calculated, but taken as 0.1 eV. The transitions between bands are smeared by 0.1 eV, and their lifetimes, which would smooth peaks and dips, are left out.", "A reflectance is a flat surface's at normal incidence, and the colour is that of its mirror reflection in daylight. They and ε are means over polarisations. The film is free-standing and has that mean ε, and the sunlight is AM1.5G. The sphere is far smaller than the wavelength, and a value for a range is a mean over photon energy.", "The lowest plasmon is taken as the first energy at which ε₁ rises through zero with an ε₂ under 2, or under 5 if that zero is sharp. The strongest peak of energy loss can lie far higher. Over 8 eV ε₁ often grazes zero, so the plasmon can be many eV wide, and another zero could have counted. Its energy hasn't been tested against measurement."], "values": {"unscreened_plasma_energy_of_free_electrons_eV": 3.47, "least_unscreened_plasma_energy_over_polarisations_eV": 3.19, "polarisation_of_plasmon_and_onset": "along c", "lowest_plasmon_eV": 14.96, "interband_onset_eV": null, "reflectance_percent": {"450 nm": 53, "550 nm": 52, "633 nm": 52, "650 nm": 52}, "permittivity_at_633_nm": {"ε1": 3.3, "ε2": 21}, "interband_ε2": {"0.5 eV": 68, "0.75 eV": 44, "1 eV": 19, "1.25 eV": 19, "1.5 eV": 17, "2 eV": 21, "3 eV": 14, "5 eV": 8.7}, "colour_CIELAB": {"L*": 78, "a*": 1, "b*": 0, "C*": 1}, "sunlight_absorbed_by_an_opaque_piece_percent": 44, "daylight_through_a_10_nm_film_percent": 23, "width_of_hyperbolic_range_eV": 0.0, "absorption_of_a_small_sphere_in_water_um2_per_um3": {"400 to 700 nm": 14, "700 to 1350 nm": 6.5}, "mean_interband_ε2_from_800_to_2500_nm": 30}, "structure": {"cell": {"a": 5.509, "c": 8.573}, "sites": [["Y", "4f", "1/3", "2/3", 0.0626], ["Ni", "2a", 0, 0, 0], ["Al", "6h", 0.837, 0.674, 0.25]], "relaxed_in": "r²SCAN", "starting_structure": "a calculated one from the Alexandria database"}, "ground_state": {"method": "r²SCAN", "program": "dft", "energy_above_hull_meV_per_atom": 57, "magnetic_order": "none"}, "notes_on_the_results": {"notes": ["The free electrons' plasma energy is 3.47 eV (3.2 across c and 4.0 along c). The plasmon is given for light polarised along c, where the crystal conducts best. That polarisation's ε₁ first rises through zero at 1.39 eV, but with an ε₂ of 16 that is too damped to count as a plasmon. The lowest zero that is sharp, or has little loss, is the plasmon at 14.96 eV.", "For light polarised along c, the ε₂ of the transitions between bands is already over 1 at 0.3 eV, the lowest energy that is looked at, so no onset is given. A clear window, in which it stays under 1 just above the plasmon, is looked for only where the plasmon lies under 5 eV.", "At 633 nm, depending on the polarisation, it reflects 51% across c and 55% along c, a contrast of 5 points by the unrounded values.", "Between 0.5 and 5 eV, a small sphere of it in water absorbs with its most prominent peak at 1.40 eV, where its cross-section for each volume is 8.1 μm² per μm³ and ε is 0.71 + 16i for the polarisation that absorbs most. By 5 eV that cross-section has risen further, to 62. The sphere's plasmon needs ε₁ near −3.5 and a small ε₂.", "From 2.02 eV to 2.66 eV, ε₁ is negative for one polarisation and positive for another, and that is the widest of several such stretches. But to count as hyperbolic it has to be larger in size than ε₂ in both, and no such range is 0.05 eV wide. Within that stretch it comes nearest at 2.32 eV, where ε is 2.2 + 19i across c and −2.3 + 18i along c."]}, "run_times": {"this_property": ["r²SCAN single point with independent-particle optics (12 atoms, 320 k-points, 147 bands, k·p interpolation between the k-points): 86 s on 4 vCPUs (AMD EPYC)."]}}